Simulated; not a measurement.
{"material": "amorphous Si₁₅Ge₅Se₈₀", "nominal_atomic_percent": {"Ge": 5.0, "Se": 80.0, "Si": 15.0}, "how_its_cells_were_made": "A learned potential (a NEP) cooled 6 melts of about 100 atoms (starting temperature 1200 K) at 0.7 K/ps, under 0.3 GPa, and another, PET-MAD, annealed them. VASP, in r²SCAN+rVV10 without spin, then relaxed each glass's atoms and volume at 0 K. The melts were cooled under a load, which was chosen to bring six trial glasses near their measured densities. So fast a quench leaves more disorder than a real glass has, and the composition may really crystallise or unmix.", "cell": "Number 3 of 6. One cell's values scatter about the glass's.", "atoms_in_the_cell": {"Ge": 5, "Se": 80, "Si": 15}, "structure": {"method": "A learned potential's quench, last relaxed in r²SCAN+rVV10 by our DFT code.", "cubic_cell_side_angstrom": 14.486, "positions_angstrom": {"Ge": [[6.93, 2.96, 1.66], [13.73, 1.44, 8.61], [8.82, 4.97, 8.89], [12.59, 6.1, 14.22], [8.85, 0.13, 0.19]], "Se": [[7.76, 0.6, 7.44], [3.05, 7.57, 10.81], [12.2, 12.76, 11.34], [0.04, 12.22, 0.41], [4.35, 10.85, 11.71], [0.75, 0.12, 11.3], [8.46, 6.84, 10.39], [9.85, 14.05, 2.27], [10.35, 5.61, 7.19], [6.72, 4.81, 4.39], [3.3, 5.18, 8.07], [7.39, 9.59, 12.7], [6.71, 4.26, 8.1], [6.68, 1.0, 0.37], [8.09, 2.87, 11.7], [4.53, 2.49, 10.41], [2.98, 1.23, 2.0], [13.54, 6.65, 4.88], [1.86, 10.83, 4.62], [6.95, 5.48, 13.56], [3.3, 6.52, 14.18], [3.81, 3.82, 12.19], [1.03, 11.09, 10.29], [7.87, 11.99, 9.38], [12.0, 2.56, 7.42], [6.44, 11.78, 5.95], [11.41, 6.52, 1.79], [13.33, 10.25, 6.59], [12.48, 5.09, 10.82], [4.89, 12.3, 13.59], [11.78, 3.56, 3.98], [14.36, 7.7, 13.98], [8.87, 7.11, 6.1], [1.34, 2.53, 8.25], [12.96, 9.25, 10.82], [3.78, 2.21, 5.37], [0.27, 4.88, 5.9], [8.69, 12.89, 13.04], [0.26, 4.77, 1.82], [10.75, 1.31, 13.84], [5.74, 7.59, 2.0], [13.58, 1.0, 1.68], [9.37, 10.25, 1.23], [2.3, 7.22, 3.39], [0.26, 7.42, 8.59], [11.25, 9.24, 6.04], [3.58, 8.8, 7.28], [4.74, 3.86, 1.57], [8.55, 6.2, 3.97], [2.04, 2.63, 13.18], [7.23, 11.21, 1.63], [11.13, 6.33, 12.37], [9.17, 8.56, 8.9], [10.16, 12.78, 6.32], [2.54, 13.72, 6.8], [11.28, 10.79, 10.42], [5.42, 7.08, 10.54], [13.72, 13.63, 8.01], [0.1, 1.36, 4.95], [3.07, 0.78, 14.15], [13.46, 3.92, 0.02], [5.81, 13.6, 4.55], [3.28, 12.09, 10.09], [8.64, 8.46, 14.43], [2.7, 9.92, 1.14], [9.71, 3.06, 9.99], [6.4, 1.32, 11.25], [7.55, 2.67, 3.94], [13.49, 1.67, 10.96], [10.1, 10.93, 4.88], [8.38, 4.66, 0.77], [13.21, 12.87, 4.04], [12.17, 12.22, 0.47], [0.11, 6.01, 10.6], [5.6, 7.6, 6.77], [13.67, 9.35, 2.83], [7.23, 9.86, 8.54], [2.32, 13.62, 2.83], [12.99, 9.42, 13.26], [5.54, 0.27, 8.15]], "Si": [[13.31, 3.14, 5.61], [12.91, 5.36, 3.09], [2.52, 7.26, 8.63], [7.03, 11.56, 13.87], [3.52, 7.84, 1.56], [4.52, 0.16, 6.12], [1.87, 1.39, 6.36], [8.06, 12.83, 7.24], [11.71, 14.43, 0.94], [14.07, 10.84, 4.52], [5.28, 5.85, 0.59], [5.36, 6.05, 8.45], [1.47, 9.29, 2.97], [0.08, 13.5, 2.28], [14.16, 12.95, 10.17]]}}, "density": {"method": "The volume that VASP's r²SCAN+rVV10 gave after the learned potential's quench.", "known_error": "It was about 4% under the measured density in 32 chalcogenide glasses and films.", "g_per_cm3": 3.88}, "thermal_conductivity": {"method": "Calculated by the harmonic theory of Allen and Feldman, in r²SCAN+rVV10 without spin, by our plane-wave PAW DFT code. That relaxed the cell's atoms again at its volume, to 0.003 eV/Å, and found its force constants by perturbation theory, at 300 eV and Γ. They were interpolated to 4×4×4 wavevectors, with the long-ranged forces of the Born charges. A mode's diffusivity sums its couplings to the others by the heat flux, and we gave that sum's delta function a Gaussian's standard deviation of 0.41 meV, which is four spacings of the lower half of the modes. The modes have Bose–Einstein statistics, and the structure is frozen at every temperature. Anharmonicity, the long free paths of sound waves, any electrons' heat and a film's interfaces are left out.", "known_error": "It usually reads low, and it failed its check on changes. For about 35 chalcogenide glasses and films at room temperature, it gave a median of about 0.75 of the measured value, and 0.6 to 1.15 for eight in ten. Most bulk selenides read about 0.7, as did Ge₂Sb₂Te₅, the best-measured film, while one laboratory's films and two Te-rich glasses mostly read high. It followed the changes among bulk Ge–Ga–Se glasses, but among like tellurides it did worse than assuming none. Other temperatures are unchecked, and many such glasses soften or crystallise below 600 K.", "at_300_k_w_per_m_k": 0.124, "along_x_y_and_z_at_300_k_w_per_m_k": [0.131, 0.131, 0.109], "by_temperature_w_per_m_k": {"100 K": 0.111, "150 K": 0.117, "200 K": 0.121, "250 K": 0.122, "300 K": 0.124, "400 K": 0.125, "500 K": 0.125, "600 K": 0.126}}, "dielectric_response": {"method": "Perturbation theory in r²SCAN+rVV10 by our DFT code, on one shifted k-point, with the ions' part from the harmonic modes at Γ. One soft mode can dominate that part in a cell.", "known_error": "These weren't checked against measurements, and defect levels in a quenched cell's gap can inflate them. In 99 chalcogenide cells the electronic constant was a median 6% above that of a method in VASP, and the static one 9%.", "electronic_dielectric_constant": 5.84, "static_dielectric_constant": 7.15, "mean_born_charges_e": {"Ge": 2.34, "Se": -0.56, "Si": 2.21}}, "run_times": ["r²SCAN+rVV10 relaxation, perturbation theory with a field and Allen–Feldman sums in our DFT code (100 atoms): 1,058 s on 16 vCPUs (AMD EPYC)."]}